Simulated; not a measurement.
{"material": "amorphous In₈₅Ge₁₅ oxide", "nominal_atomic_percent": {"Ge": 5.83, "In": 33.01, "O": 61.17}, "how_its_cells_were_made": "The learned potential PET-MAD-S 1.6 cooled 6 melts of about 103 atoms (starting temperature 2900 to 3500 K) at 65 to 210 K/ps, with its pressure corrected to DFT's, to 45% of their starting temperature, and then to 300 K in a few ps. VASP, in r²SCAN+rVV10 without spin, then relaxed each glass's atoms and volume at 0 K. Springs kept the hot anions from pairing. So fast a quench leaves more disorder than a real glass has, and the composition may really crystallise or unmix.", "cell": "Number 4 of 6. One cell's values scatter about the glass's.", "atoms_in_the_cell": {"Ge": 6, "In": 34, "O": 63}, "structure": {"method": "A learned potential's quench, last relaxed in r²SCAN+rVV10 by our DFT code.", "cubic_cell_side_angstrom": 11.079, "positions_angstrom": {"Ge": [[10.81, 6.85, 7.01], [3.33, 9.34, 2.17], [4.35, 1.9, 3.85], [4.28, 0.11, 11.03], [6.32, 9.29, 8.03], [3.64, 4.76, 0.63]], "In": [[4.26, 3.1, 6.52], [9.87, 4.53, 9.35], [3.01, 8.77, 7.97], [8.85, 6.84, 4.13], [4.23, 10.05, 5.43], [4.77, 7.68, 10.7], [7.82, 10.01, 5.12], [1.28, 9.91, 10.64], [7.73, 10.2, 10.97], [9.74, 9.94, 8.2], [1.28, 0.71, 7.24], [0.31, 4.35, 1.16], [10.22, 1.19, 10.7], [5.65, 4.59, 8.92], [8.98, 2.33, 2.81], [8.56, 4.3, 6.31], [2.41, 2.73, 10.01], [9.75, 7.69, 0.48], [1.17, 3.99, 7.26], [7.3, 1.99, 8.63], [6.36, 8.34, 2.9], [2.79, 6.4, 5.3], [7.29, 5.07, 0.7], [0.5, 9.48, 5.07], [1.81, 6.44, 9.77], [1.03, 7.09, 2.47], [1.53, 1.04, 2.17], [5.98, 2.3, 0.94], [9.73, 1.66, 5.74], [9.66, 10.27, 2.53], [7.95, 6.86, 9.07], [5.96, 4.85, 3.45], [5.77, 6.66, 5.94], [1.03, 3.45, 4.17]], "O": [[3.42, 10.01, 10.08], [2.46, 4.3, 5.61], [7.03, 6.38, 2.37], [6.22, 6.2, 10.3], [10.24, 3.57, 7.54], [5.4, 2.57, 8.16], [4.85, 10.05, 7.51], [7.21, 7.93, 4.83], [2.69, 2.26, 3.34], [1.2, 7.54, 4.51], [7.71, 10.12, 7.27], [5.08, 4.28, 1.49], [10.49, 10.98, 6.46], [7.98, 2.25, 6.71], [6.65, 7.61, 7.61], [8.92, 0.79, 1.25], [1.38, 6.25, 7.17], [0.74, 2.18, 5.81], [5.4, 1.32, 2.64], [0.48, 6.37, 0.37], [0.01, 2.57, 2.42], [10.06, 6.48, 8.55], [1.93, 8.67, 1.37], [8.73, 0.61, 4.1], [2.17, 10.09, 6.47], [4.84, 8.7, 1.48], [8.86, 8.7, 9.74], [3.68, 7.15, 9.07], [8.01, 9.04, 1.62], [1.09, 4.46, 9.38], [3.07, 9.44, 3.83], [7.43, 3.52, 2.17], [2.43, 2.33, 7.96], [6.2, 9.13, 9.79], [3.34, 10.98, 1.5], [9.56, 9.03, 4.27], [7.32, 5.33, 5.02], [7.8, 4.85, 8.28], [4.1, 1.11, 5.42], [3.28, 6.44, 0.7], [6.92, 3.29, 10.41], [9.64, 3.41, 4.54], [1.23, 1.05, 0.1], [0.22, 0.06, 9.05], [10.61, 8.54, 6.82], [2.27, 3.67, 0.85], [3.83, 4.42, 9.98], [5.04, 3.36, 4.55], [1.19, 5.09, 2.94], [4.62, 6.35, 4.13], [4.09, 1.81, 10.81], [5.93, 10.05, 4.19], [1.27, 8.42, 9.2], [10.09, 3.27, 10.97], [3.94, 7.93, 6.22], [10.52, 9.69, 0.59], [8.54, 0.53, 9.5], [9.9, 5.99, 5.77], [10.0, 6.9, 2.43], [6.02, 0.26, 0.18], [4.86, 5.08, 7.04], [0.49, 10.75, 3.32], [8.89, 5.91, 10.81]]}}, "density": {"method": "The volume that VASP's r²SCAN+rVV10 gave after the learned potential's quench.", "known_error": "It was 4% from the measured density (root mean square) in 45 oxide glasses and dense films.", "g_per_cm3": 6.53}, "thermal_conductivity": {"method": "Calculated by the harmonic theory of Allen and Feldman, in r²SCAN+rVV10 without spin, by our plane-wave PAW DFT code. That relaxed the cell's atoms again at its volume, to 0.003 eV/Å, and found its force constants by perturbation theory, at 500 eV and Γ. They were interpolated to 4×4×4 wavevectors, with the long-ranged forces of the Born charges. A mode's diffusivity sums its couplings to the others by the heat flux, and we gave that sum's delta function a Gaussian's standard deviation of 0.98 meV, which is four spacings of the lower half of the modes. The modes have Bose–Einstein statistics, and the structure is frozen at every temperature. Anharmonicity, the long free paths of sound waves, any electrons' heat and a film's interfaces are left out.", "known_error": "It usually reads low, and it failed its check on films. For about 55 bulk oxide glasses at room temperature, it gave a median 0.8 of the measured value, and 0.65 to 1.1 for eight in ten. About a quarter of those were measured as diffusivities, which we multiplied by our own heat capacities. For 19 oxide and nitride films the median was 0.8 too, but that range was 0.5 to 1.6, and it predicted the changes between one laboratory's films no better than assuming none. In–Zn and In–Ga–Zn oxides read 0.45 to 0.75, and no oxide of Hf or Zr could be checked. Other temperatures are nearly unchecked, and the cold values can be much lower still, as Si₃N₄'s was at 100 K.", "at_300_k_w_per_m_k": 0.719, "along_x_y_and_z_at_300_k_w_per_m_k": [0.651, 0.734, 0.772], "by_temperature_w_per_m_k": {"100 K": 0.415, "150 K": 0.542, "200 K": 0.626, "250 K": 0.681, "300 K": 0.719, "400 K": 0.763, "500 K": 0.787, "600 K": 0.801}}, "dielectric_response": {"method": "Perturbation theory in r²SCAN+rVV10 by our DFT code, on a shifted 2×2×2 mesh, with the ions' part from the harmonic modes at Γ. One soft mode can dominate that part in a cell.", "known_error": "These weren't themselves checked against measurements. In 356 oxide cells both constants were a median 2% above those of a method in VASP, whose static constant erred by about 25% against measured oxides. That one was 1.6 to 1.8 times too high for five of nine films with much La or Zr, and only 0.4 to 0.6 of the four highest measured constants, those of Nb₂O₅, SrTa₂O₆, LaLuO₃ and a bismuth borate.", "electronic_dielectric_constant": 4.33, "static_dielectric_constant": 14.2, "mean_born_charges_e": {"Ge": 3.29, "In": 3.28, "O": -2.09}}, "notes_on_the_results": {"remarks": ["1 of the 6 melts showed Bragg peaks at first, and ended amorphous only when cooled again, faster."]}, "run_times": ["r²SCAN+rVV10 relaxation, perturbation theory with a field and Allen–Feldman sums in our DFT code (103 atoms): 878 s on 16 vCPUs (AMD EPYC)."]}